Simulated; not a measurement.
{"formula": "Ca2Au6In", "space_group": "P-3m1", "property": "optical response and colour of a metal", "method": {"name": "r²SCAN", "program": "dft", "known_error": "In our tests on 21 metals, its reflectance near 633 nm missed the measured one by 4 percentage points in the median, but by 19 to 28 in copper, TiN and AuAl₂, and in an earlier test by 38 in VN."}, "notes": ["The spectrum is that of independent particles, without local fields or spin–orbit coupling. The free electrons' damping isn't calculated, but taken as 0.1 eV. The transitions between bands are smeared by 0.1 eV, and their lifetimes, which would smooth peaks and dips, are left out.", "A reflectance is a flat surface's at normal incidence, and the colour is that of its mirror reflection in daylight. They and ε are means over polarisations. The film is free-standing and has that mean ε, and the sunlight is AM1.5G. The sphere is far smaller than the wavelength, and a value for a range is a mean over photon energy.", "r²SCAN puts the filled d bands of Au too high, so any transitions from them begin too low, in a true metal by some tenths of an eV.", "The lowest plasmon is taken as the first energy at which ε₁ rises through zero with an ε₂ under 2, or under 5 if that zero is sharp. The strongest peak of energy loss can lie far higher. Over 8 eV ε₁ often grazes zero, so the plasmon can be many eV wide, and another zero could have counted. Its energy hasn't been tested against measurement."], "structure": {"cell": {"a": 6.264, "c": 5.701}, "sites": [["Ca", "2d", "1/3", "2/3", 0.1637], ["Au", "6i", 0.185, 0.815, 0.6756], ["In", "1a", 0, 0, 0]], "relaxed_in": "r²SCAN", "starting_structure": "a calculated one from the Alexandria database"}, "values": {"unscreened_plasma_energy_of_free_electrons_eV": 5.04, "least_unscreened_plasma_energy_over_polarisations_eV": 3.61, "polarisation_of_plasmon_and_onset": "across c", "lowest_plasmon_eV": 9.34, "interband_onset_eV": null, "reflectance_percent": {"450 nm": 66, "550 nm": 73, "633 nm": 74, "650 nm": 74}, "permittivity_at_633_nm": {"ε1": -16, "ε2": 15}, "interband_ε2": {"0.5 eV": 74, "0.75 eV": 64, "1 eV": 51, "1.25 eV": 35, "1.5 eV": 26, "2 eV": 14, "3 eV": 4.9, "5 eV": 5.9}, "plasmonic_quality_−ε1/ε2_at_633_nm": 1.1, "colour_CIELAB": {"L*": 88, "a*": -1, "b*": 5, "C*": 6}, "sunlight_absorbed_by_an_opaque_piece_percent": 27, "daylight_through_a_10_nm_film_percent": 32, "width_of_hyperbolic_range_eV": 0.0, "absorption_of_a_small_sphere_in_water_um2_per_um3": {"400 to 700 nm": 26, "700 to 1350 nm": 3.3}, "mean_interband_ε2_from_800_to_2500_nm": 49}, "ground_state": {"method": "r²SCAN", "program": "dft", "energy_above_hull_meV_per_atom": 37, "magnetic_order": "none"}, "notes_on_the_results": {"notes": ["The free electrons' plasma energy is 5.04 eV (5.6 across c and 3.6 along c). The plasmon is given for light polarised across c, where the crystal conducts best. That polarisation's ε₁ first rises through zero at 7.54 eV, but with an ε₂ of 2.2 that is too damped to count as a plasmon. With such a loss a zero counts only if its width is under a fifth of its energy, and this one's width is 5.62 eV. The lowest zero that is sharp, or has little loss, is the plasmon at 9.34 eV.", "Up to 8 eV, the mean ε₂ of the transitions between bands has a local peak of 5.9 at 4.9 eV. For light polarised across c, the ε₂ of the transitions between bands is already over 1 at 0.3 eV, the lowest energy that is looked at, so no onset is given. A clear window, in which it stays under 1 just above the plasmon, is looked for only where the plasmon lies under 5 eV.", "At 633 nm, depending on the polarisation, it reflects 75% across c and 72% along c, a contrast of 3 points.", "Between 0.5 and 5 eV, a small sphere of it in water absorbs with its most prominent peak at 3.37 eV, where its cross-section for each volume is 81 μm² per μm³ and ε is −3.4 + 4.1i for the polarisation that absorbs most. The sphere's plasmon needs ε₁ near −3.5 and a small ε₂.", "From 3.65 eV to 5.25 eV, ε₁ is negative for one polarisation and positive for another, and that is the widest of several such stretches. But to count as hyperbolic it has to be larger in size than ε₂ in both, and no such range is 0.05 eV wide. Within that stretch it comes nearest at 3.93 eV, where ε is −1.0 + 4.3i across c and 0.97 + 4.1i along c."]}, "run_times": {"this_property": ["r²SCAN single point with independent-particle optics (9 atoms, 384 k-points, 141 bands, k·p interpolation between the k-points): 1.8 min on 4 vCPUs (AMD EPYC)."]}}